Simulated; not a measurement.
{"formula": "TiMnIr2", "space_group": "P4/mmm", "property": "magnetic ground state among collinear orders", "method": {"name": "r²SCAN", "program": "dft", "known_error": "On metals of V to Ni other than oxides and halides in our tests, it told rightly whether a magnet has a net moment or is an antiferromagnet in 82 of 96, made strong magnets' net moments 14% too large on average, and gave moments to 13 of 22 that have no magnetic order. Its competing phases and elements may have used any of our builds. Put on one zero, their energies agreed within 0.13 meV per atom in nine of ten, but about one magnetic run in fifty ended in another state."}, "notes": ["The moments are spins alone, and a site's is that within a sphere whose radius is about 0.4 of its atom's shortest bond.", "The values with spin–orbit coupling rest on a further run, with no atom moved and the spins started along c. All the others leave it out.", "Plain r²SCAN's moments in the antiferromagnetic metals that we tested were about right where the measured ones are large, but 1 to 2 μB too high where those are about 2 μB or less. Plain r²SCAN also gives moments, small or large, to many metals that have no magnetic order."], "caution": "Some of these results are doubtful; see the notes after them.", "structure": {"cell": {"a": 4.059, "c": 3.473}, "sites": [["Ti", "1a", 0, 0, 0], ["Mn", "1c", 0.5, 0.5, 0], ["Ir", "2e", 0, 0.5, 0.5]], "relaxed_in": "r²SCAN", "starting_structure": "a calculated one from the Open Quantum Materials Database"}, "values": {"magnetic_order": "antiferromagnetic", "kind_of_order_is_decided_in_this_method": true, "net_moment_μB_per_formula_unit": 0.0, "site_moments_μB": {"Mn": [3.68, -3.68], "Ir": [0.14, -0.14, 0.0]}, "with_spin_orbit": {"sizes_of_spin_moments_μB": {"Mn": 3.65}}, "without_it_on_the_same_k_points": {"sizes_of_spin_moments_μB": {"Mn": 3.67}}, "list_of_orders": [{"order": "the ground state's order (spins opposed in none of the Mn–Mn pairs at 3.47 Å and half at 4.06 Å)", "energy_meV_per_magnetic_atom": -171}, {"order": "spins opposed in none of the Mn–Mn pairs at 3.47 Å and all at 4.06 Å", "energy_meV_per_magnetic_atom": -109}, {"order": "spins opposed in all of the Mn–Mn pairs at 3.47 Å and half at 4.06 Å", "energy_meV_per_magnetic_atom": -42}, {"order": "parallel spins", "energy_meV_per_magnetic_atom": 0}]}, "ground_state": {"method": "r²SCAN", "program": "dft", "energy_above_hull_meV_per_atom": 0}, "notes_on_the_results": {"notes": ["By their coarse meshes of k-points, the list's energies can be several meV off.", "Spins are parallel out to 3.47 Å, and opposed in half of the Mn–Mn pairs at 4.06 Å and in half at 5.34 Å. The spins form alternating (100) layers, 4.1 Å apart.", "This is the lowest state found from 19 collinear starts. The list's distances and energies, per Mn, are from rougher runs with fewer k-points, on one structure close to the final one. With the two compared states relaxed and with the full k-points, this state lies 136 meV per Mn below parallel spins. The list leaves out further states, from +16.3 up.", "In its magnetic order, a distortion strains the crystal by up to 0.2%, which is averaged out in the structure that is given."]}}